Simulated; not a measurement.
{"formula": "Cr3Al4", "space_group": "I4/mmm", "property": "magnetic moments under pressure", "method": {"name": "r²SCAN, from cells of slightly less and more volume with the shape and atoms relaxed, at 0 K", "program": "dft", "known_error": "In our tests of r²SCAN on three strongly magnetic metals, the net moment's fall with pressure was within 12% of the measured one in two of them, but three times too small in YFe₂, and in 29 crystals whose d ln m/d ln V was 1 or more, another meta-GGA found no magnetic order in half, and typically differed by a factor of two in the rest."}, "notes": ["r²SCAN can give V, Cr or Mn moments that are too large, or that the real metal lacks, and may then make it far too soft. In one test, on ten metals in which a third or more of the atoms were of those elements and had at least 1 μB, three bulk moduli were 24 to 43% below the measured ones, and the rest within 18%.", "The remaining notes are on the crystal's structure and ground state.", "r²SCAN puts the magnetic metals Cr, Fe and Co too low in energy beside many of their compounds, so one that has been made can seem unstable, most of all where that element is among its competing phases.", "r²SCAN can give a metal moments that are too large, or that the real one lacks, and can choose the wrong order."], "values": {"log_moment_slope_with_log_volume": 2.08, "hydrostatic_bulk_modulus_GPa": 110}, "structure": {"cell": {"a": 3.032, "c": 21.044}, "sites": [["Cr", "2a", 0, 0, 0], ["Cr", "4e", 0, 0, 0.2814], ["Al", "4e", 0, 0, 0.1485], ["Al", "4e", 0, 0, 0.4308]], "relaxed_in": "r²SCAN", "starting_structure": "a calculated one from the Alexandria database"}, "ground_state": {"method": "r²SCAN", "program": "dft", "energy_above_hull_meV_per_atom": 115, "magnetic_order": "antiferromagnetic"}, "notes_on_the_results": {"notes": ["With 2% less and more volume (steps of 0.02 in ln V), and the shape and atoms relaxed, in the same magnetic order, the pressure changes by +2.34 and −2.08 GPa, which is a bulk modulus of 110 GPa. Each 1% of volume changes a by 0.27% and c by 0.47%.", "The integral of the spin density's size, which is 1.09 μB per atom, changes by −4.10% when squeezed and by +4.20% when stretched, so d ln m/d ln V is 2.08."]}, "run_times": {"this_property": ["r²SCAN relaxation in a fixed cell, 5 runs (14 atoms, 512 k-points, spin-polarised): from 13 s (2 steps) to 23 s (4 steps) on 16 vCPUs (AMD EPYC), summing to 91 s."]}}